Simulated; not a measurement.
{"material": "amorphous Si₂N₂O", "defect": "interstitial H", "method": "These results are calculated by density functional theory, in the hybrid HSE06 unless a key names another functional. The film is modelled by 6 periodic cells, with no surface, which were chosen from 32 for a low energy, a wide gap and few dangling bonds. First the learned potential PET-MAD-S 1.6 quenched 1 from the melt at about 60 K/ps, with springs to keep hot anions from pairing; learned NEP potentials quenched 5 from the melt at about 4 K/ps and a chosen density, with springs against gas molecules, and the learned PET-MAD-S 1.6 annealed those. r²SCAN then aged each by keeping whichever of over 100 local disturbances lowered it, and r²SCAN+rVV10 relaxed it to zero stress. Plain r²SCAN then relaxed its atoms once more. Each site is a random hollow of a cell. The film only relaxes about the defect, and isn't melted or annealed with it, so an impurity that was there during growth may be bonded otherwise. The search can move the defect by a bond or more, and to another place at each charge. Our plane-wave PAW DFT code relaxed each charge at fixed volume and spin, first in r²SCAN (500 eV) from distorted starts and from the neighbouring charges' structures, and then in HSE06 (450 eV) from the best of those, at the k-point (¼, ¼, ¼), with Γ too for the band edges. Spin–orbit coupling and zero-point motion are left out. Charged cells have Kumagai and Oba's correction, and vertical levels that of Gake et al., both in our own code, with the film's dielectric constants from perturbation theory in r²SCAN, at Γ in one to three of its cells.", "known_error": "In our tests, mostly on vacancies, H and main-group guests in oxides and nitrides, a site's thermodynamic level in HSE06 moved by 0.05 eV in VASP at the same structures (root mean square), by 0.2 in a cell four times as large, and by 0.2 with 60% more starts, which moved a mean of six sites by 0.1. Most hardly moved, and a few by 1 eV or more. Those starts moved HSE06's vertical levels by 0.4 eV, and formation energies in both HSE06 and r²SCAN by 0.2, apart from two sites in Si₃N₄. Where we compared them, HSE06's gaps of such cells lay from about 1.5 eV under measured ones (SiO₂ and AlN) to about 1 over (Nb₂O₅), so whether a level near an edge is in a real film's gap isn't settled.", "check_against_measurements": "We found no measured level of an identified defect in an amorphous nitride. In HSE06, eleven vertical levels in amorphous oxides were 0.9 eV from measured absorption, photoemission and detrapping energies (root mean square), which misses our bar of 0.6, though an absorption also has the attraction that these leave out. The error in a change was 1.2 eV, against 2.1 for predicting none. HSE06's thermodynamic levels in two silicate glasses failed against redox potentials in melts: under 80% of pairs were in order, and changes were worse than predicting none. A melt compensates each charge and these cells don't, and the errors follow the defect's charge, by about 1 eV for each unit.", "warnings": [], "definitions": "A level is the Fermi level at which two relaxed charges are equal in energy, whatever barrier lies between them. A vertical level keeps the atoms of its first charge, and has no attraction between electron and hole. Each method's edges are its own highest filled and lowest empty levels of the same cell with nothing added. They can be tail states, and they and the film's own traps can lie on the miscoordinated atoms that a fast quench leaves. U is the level at which a charge gains an electron less that at which it loses one. It is given only at sites where every carrier is on or beside the defect, so its mean needn't be the difference of the mean levels. A carrier counts as spread if under about half of it lies in a sphere of 15 atoms' volume. So small a cell can't hold a shallow, hydrogen-like state. A state with no unpaired electron is spin-restricted. Each method has its own state of each charge, which is the lowest that it found, except that one with a spread carrier has to be 0.7 eV lower to count, and one with a carrier trapped elsewhere 0.5 eV. Charges that weren't tried can be lower, as the film itself can trap further carriers. A bond is any contact within 0.45 Å of the covalent radii's sum that no third atom bridges at over 80°. Formation energies have the Fermi level at the method's own valence edge, and exchange atoms with H₂ molecules. They leave out what the glass itself gained, where undoing the defect shows a gain.", "charges_tried": ["+1", "0", "−1"], "sites": 12, "levels": [{"charges": "+1/0", "above_valence_edge_in_hse06_ev": {"mean": 3.31, "standard_deviation": 0.54, "sites": 12}, "below_conduction_edge_in_hse06_ev": {"mean": 1.37, "standard_deviation": 0.46, "sites": 12}, "above_valence_edge_by_site_in_hse06_ev": [3.94, 4.16, 3.07, 3.76, 3.38, 3.23, 3.27, 3.63, 2.17, 2.73, 3.28, 3.14], "above_valence_edge_where_all_carriers_are_on_or_beside_the_defect_in_hse06_ev": {"mean": 3.58, "standard_deviation": 0.35, "sites": 6}, "above_valence_edge_in_r2scan_ev": {"mean": 2.55, "standard_deviation": 0.55, "sites": 12}, "notes_on_hse06": ["At 6 of the 12 sites a carrier lies mainly on the film's atoms beyond the defect's first neighbours at charge 0, in a trap that the film has anyway or that the defect made.", "At 4 of the 12 sites the spin changes on the atoms beside the H, and hardly on the H itself."]}, {"charges": "0/−1", "above_valence_edge_in_hse06_ev": {"mean": 2.13, "standard_deviation": 0.89, "sites": 12}, "below_conduction_edge_in_hse06_ev": {"mean": 2.55, "standard_deviation": 0.88, "sites": 12}, "above_valence_edge_by_site_in_hse06_ev": [2.95, 1.22, 3.37, 3.02, 2.03, 3.25, 1.92, 2.03, 0.63, 2.4, 1.39, 1.35], "above_valence_edge_where_all_carriers_are_on_or_beside_the_defect_in_hse06_ev": {"mean": 1.94, "standard_deviation": 0.63, "sites": 6}, "above_valence_edge_in_r2scan_ev": {"mean": 1.51, "standard_deviation": 0.9, "sites": 12}, "notes_on_hse06": ["At 5 of the 12 sites a carrier lies mainly on the film's atoms beyond the defect's first neighbours at charge 0, in a trap that the film has anyway or that the defect made.", "At 4 of the 12 sites the spin changes on the atoms beside the H, and hardly on the H itself.", "At 1 of the 12 sites a carrier lies mainly on the film's atoms beyond the defect's first neighbours at charge 0 and −1, in a trap that the film has anyway or that the defect made."]}, {"charges": "+1/−1", "above_valence_edge_in_hse06_ev": {"mean": 2.72, "standard_deviation": 0.58, "sites": 12}, "below_conduction_edge_in_hse06_ev": {"mean": 1.96, "standard_deviation": 0.54, "sites": 12}, "above_valence_edge_by_site_in_hse06_ev": [3.44, 2.69, 3.22, 3.39, 2.71, 3.24, 2.6, 2.83, 1.4, 2.56, 2.34, 2.24], "above_valence_edge_where_all_carriers_are_on_or_beside_the_defect_in_hse06_ev": {"mean": 2.68, "standard_deviation": 0.58, "sites": 11}, "above_valence_edge_in_r2scan_ev": {"mean": 2.03, "standard_deviation": 0.58, "sites": 12}, "notes_on_hse06": ["At 1 of the 12 sites a carrier lies mainly on the film's atoms beyond the defect's first neighbours at charge −1, in a trap that the film has anyway or that the defect made."]}], "vertical_levels": [{"from_charge": "+1", "to_charge": "0", "above_valence_edge_in_hse06_ev": {"mean": 4.59, "sites": 1}, "below_conduction_edge_in_hse06_ev": {"mean": 0.12, "sites": 1}, "above_valence_edge_by_site_in_hse06_ev": [null, null, null, null, 4.59, null, null, null, null, null, null, null], "notes_on_hse06": ["At 11 of the 12 sites there is no value, as a carrier lay away from the defect, the orbital nearest the gap wasn't the defect's, the changed state wasn't found on it, or a calculation failed. The mean leaves such sites out."]}, {"from_charge": "0", "to_charge": "+1", "above_valence_edge_in_hse06_ev": {"mean": 0.95, "standard_deviation": 0.52, "sites": 5}, "below_conduction_edge_in_hse06_ev": {"mean": 3.84, "standard_deviation": 0.6, "sites": 5}, "above_valence_edge_by_site_in_hse06_ev": [null, null, null, 1.43, 1.52, null, 0.52, 0.38, null, null, 0.91, null], "notes_on_hse06": ["At 7 of the 12 sites there is no value, as a carrier lay away from the defect, the orbital nearest the gap wasn't the defect's, the changed state wasn't found on it, or a calculation failed. The mean leaves such sites out."]}, {"from_charge": "0", "to_charge": "−1", "above_valence_edge_in_hse06_ev": {"mean": 4.39, "standard_deviation": 0.47, "sites": 5}, "below_conduction_edge_in_hse06_ev": {"mean": 0.37, "standard_deviation": 0.45, "sites": 5}, "above_valence_edge_by_site_in_hse06_ev": [null, 3.98, null, null, 5.09, null, 4.56, 3.93, null, null, 4.39, null], "notes_on_hse06": ["At 7 of the 12 sites there is no value, as a carrier lay away from the defect, the orbital nearest the gap wasn't the defect's, the changed state wasn't found on it, or a calculation failed. The mean leaves such sites out.", "At 1 of the 12 sites it lies within the conduction band."]}], "u_by_charge_in_hse06_ev": {"0": {"mean": -1.65, "standard_deviation": 0.74, "sites": 6}}, "states_in_hse06": [{"charge": "+1", "sites_by_where_its_carriers_lie": {"on or beside the defect": 12}, "sites_where_it_is_the_lowest_of_the_charges_tried_somewhere_in_the_gap": 12, "sites_by_unpaired_electrons": {"0": 12}, "bonds_of_the_added_H": {"N": {"mean_number": 0.9, "mean_length_angstrom": 1.05}, "O": {"mean_number": 0.2, "mean_length_angstrom": 1.01}}, "formation_energy_in_hse06_ev": {"mean": -2.2, "standard_deviation": 0.65, "sites": 12}, "formation_energy_in_r2scan_ev": {"mean": -1.5, "standard_deviation": 0.64, "sites": 12}}, {"charge": "0", "sites_by_where_its_carriers_lie": {"some trapped elsewhere in the film": 6, "on or beside the defect": 6}, "sites_where_it_is_the_lowest_of_the_charges_tried_somewhere_in_the_gap": 2, "sites_by_unpaired_electrons": {"1": 12}, "sites_by_element_with_most_spin": {"Si": 9, "N": 2, "H": 1}, "the_guests_spin_and_bonds_are_of": "the 6 of these sites with no carrier elsewhere", "spin_on_the_added_H_where_the_state_has_unpaired_electrons": {"mean": 0.19, "standard_deviation": 0.34, "sites": 6}, "bonds_of_the_added_H": {"N": {"mean_number": 0.8, "mean_length_angstrom": 1.03}, "O": {"mean_number": 0.2, "mean_length_angstrom": 1.38}}, "formation_energy_in_hse06_ev": {"mean": 1.12, "standard_deviation": 0.68, "sites": 12}, "formation_energy_in_r2scan_ev": {"mean": 1.05, "standard_deviation": 0.68, "sites": 12}}, {"charge": "−1", "sites_by_where_its_carriers_lie": {"on or beside the defect": 11, "some trapped elsewhere in the film": 1}, "sites_where_it_is_the_lowest_of_the_charges_tried_somewhere_in_the_gap": 12, "sites_by_unpaired_electrons": {"0": 12}, "the_guests_spin_and_bonds_are_of": "the 11 of these sites with no carrier elsewhere", "bonds_of_the_added_H": {"Si": {"mean_number": 1.0, "mean_length_angstrom": 1.52}, "N": {"mean_number": 0.1, "mean_length_angstrom": 1.01}}, "formation_energy_in_hse06_ev": {"mean": 3.25, "standard_deviation": 0.83, "sites": 12}, "formation_energy_in_r2scan_ev": {"mean": 2.56, "standard_deviation": 0.83, "sites": 12}}], "film": {"cells": 6, "atoms_in_a_cell": {"N": 44, "O": 22, "Si": 44}, "atoms_of_all_its_cells_by_number_of_bonds_in_r2scan": {"N": {"2": 3, "3": 257, "4": 4}, "O": {"2": 128, "3": 4}, "Si": {"4": 259, "5": 5}}, "density_in_r2scan_rvv10_g_per_cm3": 2.84, "static_dielectric_constant_in_r2scan": 6.31, "electronic_dielectric_constant_in_r2scan": 3.33, "gap_in_hse06_ev": 4.68, "gap_in_r2scan_ev": 3.73, "cells_found_to_trap_one_hole_stably_with_nothing_added_in_hse06": "6 of 6", "level_of_that_hole_above_valence_edge_in_hse06_ev": {"mean": 0.44, "standard_deviation": 0.3, "sites": 6}, "cells_found_to_trap_one_electron_stably_with_nothing_added_in_hse06": "6 of 6", "level_of_that_electron_above_valence_edge_in_hse06_ev": {"mean": 3.75, "standard_deviation": 0.5, "sites": 6}}, "run_times": ["a batch of r²SCAN relaxations in our DFT code, 210 runs (110 to 111 atoms): 11 to 1,042 s each on 16 vCPUs (AMD EPYC).", "a batch of r²SCAN single points in our DFT code, 6 runs (110 atoms): 8 to 13 s each on 16 vCPUs (AMD EPYC).", "a batch of HSE06 relaxations in our DFT code, 56 runs (2 to 111 atoms): 13 to 907 s each on 16 vCPUs (AMD EPYC, Intel Xeon).", "a batch of HSE06 single points in our DFT code, 12 runs (110 to 111 atoms): 23 to 258 s each on 16 vCPUs (AMD EPYC)."]}